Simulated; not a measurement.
{"step": "SiH2F* → SiHF* + H*", "face": "HfSi(210)", "about": "Part of a network of reactions for the thermal atomic layer deposition of HfSi on itself. The slab was cut from the crystal at rev-vdW-DF2's lattice (a = 6.878, b = 3.778, c = 5.234 Å), and is 6.0 Å thick, with its lowest 42% of atoms held and Si outermost. In rev-vdW-DF2 it had the lowest surface energy of 39 endings of 9 low-index faces that aren't polar, each in its smallest cell, at chemical potentials midway between those of the film's equilibria with its two neighbouring solids. In rev-vdW-DF2's tests of this slab with Cl, CO and an adatom, a finer k-mesh than the energies' moved an energy of adsorption by up to 0.004 eV (0.2%), a wider cell (where the site was the same) by 0.009 eV (0.5%), and more held layers by 0.07 eV (4.1%), where the percentages are of those energies' mean size.", "method": "Plane-wave PAW DFT in our DFT code. rev-vdW-DF2 made the structures and vibrations, from starts that learned potentials proposed, and r²SCAN+rVV10, optB88-vdW and RPBE are single points on those structures. optB88-vdW is close kin to rev-vdW-DF2, so their agreement shows little, and RPBE has no dispersion, so it binds large fragments too weakly. A star marks what is adsorbed. Each fragment is alone in its cell on a clean face, where a film that grows is crowded and rough. Energies are electronic, with no zero-point energy unless they say so. The slab is Hf24Si24, with its lowest 20 atoms held, in a cell of 1.07 nm² by 22.5 Å, with a dipole correction. Its k-mesh is 2×2 shifted for structures and 3×3 for energies, which are extrapolated from a Gaussian smearing of 0.2 eV. Each energy had a search for lower electronic states. rev-vdW-DF2's also tested for a magnet, and the other methods have spin only where it found one. Wavenumbers are with the slab held still, so by the reduced mass the stretch of a bond to one of its atoms is too low, by up to about half where that atom is much the lighter. Reactants and products are each at their lowest found, and apart, from runs that aren't among those timed here. Atoms count as bonded within 1.22 times the sum of their covalent radii plus 0.1 Å, and hollows of different stacking aren't told apart.", "search": "The learned potential PET-MAD began 18 scans and 40 guesses with the bonds half made, and refined the lowest, which it also tried at 24 other places. Another learned potential climbed from 32 copies of the lowest tops. DFT tried 4 of the lowest paths, and a lower one may exist. Moves between sites and conformers are taken to be faster than the step. One calculator jumped between all these structures, which is the likely cause of any warning on its trajectory's energy.", "known_errors": ["Against 15 barriers of small molecules on Ru, Rh, Ir and NiAl, derived from measurements (three are those of functionals that match molecular beams, one of them RPBE), the mean absolute error was 0.41 eV (46% of the mean size) in rev-vdW-DF2, 0.50 (55%) in r²SCAN+rVV10, 0.35 (39%) in optB88-vdW and 0.16 (18%) in RPBE. On average rev-vdW-DF2 put the 7 from the gas 0.56 eV (77%) too low, the 5 splittings on the surface 0.29 eV (31%) too low and the 3 recombinations 0.28 eV (22%) too high. In rev-vdW-DF2, 29 differences between them of over 0.2 eV (0.87 on average) were 58% off, and 86% had the right sign. So rev-vdW-DF2 missed our pass mark (0.2 eV and 25%, with differences under 50% off and 85% right in sign). RPBE met it. Trends between faces are barely tested. No measured case had a halogen, a precursor or a large ligand, or was on Mo or a silicide.", "A random 162 steps were searched again on PET-MAD alone, about three times as hard and from another seed. In rev-vdW-DF2 its top was over 0.1 eV lower (about 14% of a typical barrier) in 24, and that much higher in 11. Only 10 of the lower ones were converged saddles that lead to the products, and those were at most 0.5 eV lower.", "As a test of the program alone, VASP made r²SCAN+rVV10 single points on the same structures for 1099 steps of smaller fragments without spin. Its barriers differed from our DFT code's by a mean 0.004 eV (0.6% of their mean size), and by at most 0.03."], "outcome": "The top is a saddle that was converged on DFT's forces, with a negative curvature along its mode. DFT relaxations from its two sides gave the structures before and after it. Those could stop at 0.05 eV/Å, so either may be a shelf and no true minimum.", "top_above_the_reactants_eV": {"rev-vdW-DF2": 0.26, "r²SCAN+rVV10": 0.32, "optB88-vdW": 0.29, "RPBE": 0.27, "range": "0.06 eV, 21% of their mean size (0.06 eV without RPBE)"}, "reaction_energy_eV": {"rev-vdW-DF2": 0.11, "r²SCAN+rVV10": 0.18, "optB88-vdW": 0.07, "RPBE": 0.21, "range": "0.14 eV, 98% of their mean size (0.11 eV without RPBE)", "signs": "agree"}, "rates": {"about": "By transition-state theory, at kT/h over the highest in free energy of the top and the two sides, with no tunnelling, diffusion or count of equivalent paths. Where two fragments meet, a constant is per site, and is to be multiplied by both coverages. The adsorbate's atoms vibrate harmonically on a rigid slab, with imaginary modes and those under 50 cm⁻¹ raised to that, which understates the entropy of what is loosely bound.", "°C": [200, 300, 400], "forward": {"rev-vdW-DF2_zero_point_change_to_the_top_eV": -0.09, "rev-vdW-DF2_prefactor_over_the_top_at_300_°C_per_s": "1.0e+13", "log10_rate_constant_per_s": {"rev-vdW-DF2": [11.1, 11.5, 11.8], "r²SCAN+rVV10": [10.5, 11.0, 11.3], "optB88-vdW": [10.8, 11.3, 11.6], "RPBE": [11.0, 11.4, 11.7], "range": [0.6, 0.5, 0.5], "range_without_RPBE": [0.6, 0.5, 0.5]}}, "backward": {"rev-vdW-DF2_zero_point_change_to_the_top_eV": -0.03, "rev-vdW-DF2_prefactor_over_the_top_at_300_°C_per_s": "1.1e+13", "log10_rate_constant_per_s": {"rev-vdW-DF2": [11.7, 12.0, 12.2], "r²SCAN+rVV10": [11.9, 12.1, 12.3], "optB88-vdW": [11.1, 11.4, 11.7], "RPBE": [12.7, 12.8, 12.8], "range": [1.6, 1.4, 1.1], "range_without_RPBE": [0.8, 0.7, 0.6]}}}, "in_rev-vdW-DF2": {"apart": {"SiH2F*": "Si to 2 Hf and 1 Si; H to 1 Hf (×2)", "SiHF*": "F to 1 Hf; Si to 2 Hf and 1 Si", "H*": "H to 2 Hf"}, "along_the_path": {"before": {"eV_against_the_top_on_the_structures_mesh": -0.26, "parting_Si2–H4_Å": 1.59, "bonded": "Si to 2 Hf and 1 Si; H to 1 Hf (×2)"}, "top": {"eV_against_the_top_on_the_structures_mesh": 0.0, "parting_Si2–H4_Å": 2.04, "bonded": "Si to 2 Hf and 1 Si; H to 1 Hf (×2)"}, "after": {"eV_against_the_top_on_the_structures_mesh": -0.18, "parting_Si2–H4_Å": 2.79, "bonded": "Si to 2 Hf and 1 Si; H to 1 Hf; H to 2 Hf"}}, "at_the_top": {"bonds_to_the_slab_Å": {"Si2–Si(s)": [2.44], "Si2–Hf(s)": [2.56, 2.75], "H3–Hf(s)": [2.09], "H4–Hf(s)": [1.97]}, "own_bonds_Å": {"F1–Si2": 1.61, "Si2–H3": 1.6}, "bader_charge_e": -0.72, "bader_charges_e": {"F1": -0.86, "Si2": 1.2, "H3": -0.66, "H4": -0.4}, "work_function_eV": {"clean": 4.4, "with_it": 4.68}, "d_band_centre_of_the_bonded_atoms_when_clean_eV": 1.42, "largest_move_of_a_slab_atom_Å": 0.15, "wavenumbers_cm-1": "714i 88 117 195 237 291 506 574 839 1201 1347 1585", "structure_Å": "F1 0.00 0.00 2.94; Si2 -0.40 -0.08 1.38; H3 -1.99 -0.03 1.59; H4 0.18 -1.96 0.84; Hf(s) 0.59 -0.96 -0.81; Hf(s) -2.44 0.49 -0.39; Si(s) -0.12 1.92 0.02"}}, "run_times": ["a search for a fragment's poses with the learned potential PET-MAD (52 atoms): 114 s on 16 vCPUs (Intel Xeon).", "a search for a step's saddles with the learned potential PET-MAD (52 atoms): 369 s on 16 vCPUs (AMD EPYC).", "rev-vdW-DF2 search for a saddle and its ends in our DFT code, with the learned potential PET-MAD choosing the steps, 2 runs (52 atoms): 577 to 816 s each on 16 vCPUs (AMD EPYC, Intel Xeon).", "rev-vdW-DF2 relaxation of a slab in our DFT code (48 atoms): 69 s on 16 vCPUs (Intel Xeon).", "rev-vdW-DF2 single point on a slab in our DFT code, with a search for lower electronic states, 3 runs (48 to 52 atoms): 25 to 248 s each on 16 vCPUs (AMD EPYC, Intel Xeon).", "r²SCAN+rVV10 single point on a slab in our DFT code, with a search for lower electronic states, 2 runs (48 to 52 atoms): 90 to 187 s each on 16 vCPUs (AMD EPYC, Intel Xeon).", "optB88-vdW single point on a slab in our DFT code, with a search for lower electronic states, 2 runs (48 to 52 atoms): 27 to 50 s each on 16 vCPUs (AMD EPYC).", "RPBE single point on a slab in our DFT code, with a search for lower electronic states, 2 runs (48 to 52 atoms): 24 to 55 s each on 16 vCPUs (AMD EPYC, Intel Xeon).", "searches for saddles and their ends with a learned potential, and not DFT (52 atoms): 16 s on one shared H100.", "rev-vdW-DF2 force constants of an adsorbate by finite differences in our DFT code (52 atoms): 261 s on 16 vCPUs (Intel Xeon)."]}